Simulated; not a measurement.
{"formula": "Pd(BF4)2", "space_group": "C2/m", "property": "relaxed structure and formation energy", "method": {"name": "r²SCAN+rVV10", "program": "dft", "known_error": "On crystals of molecules or chains in our tests, it missed measured formation enthalpies by 0.07 eV per atom and volumes by 3% on average; but in 131 F-rich crystals, r²SCAN+rVV10, mostly without a U, made every volume smaller than the measured one, by 6% on average. Its competing phases and elements may have used one too. Put on one zero, their energies agreed within 0.13 meV per atom in nine of ten, but about one magnetic run in fifty ended in another state."}, "notes": ["The hull is built from a list of measured and predicted phases of these elements, in the same method. Most of those were relaxed by a learned potential and then loosely by DFT, which in a few left the potential's cell as it was.", "In our tests the cohesive energies of 22 transition metals missed by 0.4 eV per atom on average, and a compound carries its elements' errors in proportion.", "A label such as F1 counts that element's sites, in the structure's order.", "Our list of phases has no other structure of this formula, so none was compared.", "Its gap is called direct or indirect in the zone of the magnetic cell, which is twice as large as the crystal's primitive cell and folds its bands.", "Without a U, the gap in r²SCAN+rVV10 of a compound with moments on an open d shell can be several times too narrow.", "r²SCAN+rVV10 can choose the wrong magnetic order, or give one to a crystal that really has none."], "caution": "Some of these results are doubtful; see the notes after them.", "structure": {"cell": {"a": 9.418, "b": 5.531, "c": 5.03, "beta": 104.73}, "sites": [["Pd", "2a", 0, 0, 0], ["B", "4i", 0.2017, 0, 0.6777], ["F", "4i", 0.1695, 0, 0.387], ["F", "4i", 0.3487, 0, 0.7835], ["F", "8j", 0.1312, 0.2022, 0.7657]], "relaxed_in": "r²SCAN+rVV10", "before_relaxation": {"source": "a calculated one from the Alexandria database", "space_group": "C2/m", "cell": {"a": 9.916, "b": 6.735, "c": 4.838, "beta": 102.48}, "sites": [["Pd", "2a", 0, 0, 0], ["B", "4i", 0.2022, 0, 0.6673], ["F", "4i", 0.1769, 0, 0.3626], ["F", "4i", 0.3399, 0, 0.7778], ["F", "8j", 0.1314, 0.1686, 0.7569]]}}, "values": {"formation_energy_eV_per_atom": -2.578, "energy_above_hull_meV_per_atom": 7, "cohesive_energy_eV_per_atom": 4.77, "band_gap_eV": 2.38, "gap_is_direct": true, "least_direct_gap_eV": 2.38, "density_g_per_cm3": 3.67, "volume_Å3_per_atom": 11.52, "magnetic_order": "antiferromagnetic", "kind_of_order_is_decided_in_this_method": true, "net_moment_μB_per_formula_unit": 0.0, "dimensions_of_bonding": 1, "is_polar": false, "nearest_neighbours_Å": {"B–F": 1.35, "Pd–F": 2.18}, "neighbours": {"Pd": "6 F (2 at 2.18 and 4 at 2.22 Å)", "B": "4 F (1 at 1.35, 1 at 1.42 and 2 at 1.43 Å)", "F1": "1 B at 1.42 Å and 1 Pd at 2.18 Å (B–F–Pd 147°)", "F2": "1 B at 1.35 Å", "F3": "1 B at 1.43 Å and 1 Pd at 2.22 Å (B–F–Pd 98°)"}, "lowest_mixture_of_other_formulas": [{"formula": "Pd(BF4)F", "space_group": "P4/n", "share_of_atoms": 0.636, "formation_energy_eV_per_atom": -2.339, "structure_is_from": "our own calculations"}, {"formula": "BF3", "space_group": "P2_1/c", "share_of_atoms": 0.364, "formation_energy_eV_per_atom": -3.015, "structure_is_from": "the Materials Project"}], "energy_above_that_mixture_meV_per_atom": 7}, "notes_on_the_results": {"notes": ["DFT reaches this structure both by itself and after a learned potential has taken the relaxation's first steps. No distortion of lower symmetry was looked for, except any that an order of spins or orbitals brings, so the crystal may be unstable against one.", "The lowest orders that were compared lie within 1 meV per magnetic atom of each other, so in this method the crystal would order only below about 10 K, if at all, unless other pairs of spins couple more strongly.", "The crystal's relaxation moved far from the starting structure.", "Through its 6 F, Pd shares edges with 2 B, and corners with 2 B. Through its 4 F, B shares an edge with 1 Pd, and a corner with 1 Pd.", "The strongest bonds, judged by their lengths, form chains, and the shortest contact between those is F–F at 2.75 Å.", "The formation energy is relative to fcc Pd (ferromagnetic in r²SCAN+rVV10, unlike the real metal; the moments lower that metal by about 10 meV per Pd atom), α-rhombohedral B and F₂ molecules."]}, "run_times": {"relaxation_and_ground_state": ["The learned potential PET-MAD, first guess at the structure, which DFT may not use (11 atoms): 10 s on 4 vCPUs (AMD EPYC).", "r²SCAN+rVV10 single point, 10 runs: from 5 s (11 atoms, 48 k-points, light settings) to 12 s (11 atoms, 60 k-points, spin-polarised) on 4 vCPUs (AMD EPYC), summing to 85 s.", "r²SCAN+rVV10 single point, 9 runs (spin-polarised, light settings): from 6 s (22 atoms, 30 k-points) to 9 s (22 atoms, 72 k-points) on 16 vCPUs (AMD EPYC), summing to 66 s.", "r²SCAN+rVV10 relaxation, 9 runs (spin-polarised): from 5 s (11 atoms, 48 k-points, 2 steps) to 17 s (22 atoms, 30 k-points, 11 steps) on 16 vCPUs, summing to 1.8 min.", "r²SCAN+rVV10 single point with band energies, 2 runs (22 atoms, 162 k-points, spin-polarised): 15 s (bands at 29 k-points) and 20 s (bands at 75 k-points) on 16 vCPUs (AMD EPYC).", "Together these used 62 vCPU-minutes."]}}